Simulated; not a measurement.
{"formula": "As2Se3", "space_group": "Pnma", "property": "point defect", "of": {"defect": "Sn on As's site", "site": ["As", "4c", 0.0521, 0.25, 0.1738]}, "method": {"name": "r²SCAN+rVV10 supercell at one k-point, searched from several starting structures in PBEsol, corrected for its size, and set against HSE06's band edges", "program": "VASP 6.6.1, with our DFT code for the band edges and the permittivity, and pydefect 0.10.1 for the correction", "known_error": "Twenty donors' levels were 0.15 eV from measured ones on average, but the seven deeper than 0.1 eV were 0.4 off and the worst 1.4; formation energies were 0.5 eV off for Schottky and Frenkel pairs, nearly all in halides, and a like calculation of neutral oxygen vacancies was 0.8 eV off."}, "notes": ["Only the nearest neighbours are listed, so longer bonds may be left out."], "caution": "Some of these results are doubtful; see the notes after them.", "structure": {"cell": {"a": 11.735, "b": 3.711, "c": 11.447}, "sites": [["As", "4c", 0.0521, 0.25, 0.1738], ["As", "4c", 0.3696, 0.25, 0.9599], ["Se", "4c", 0.0564, 0.25, 0.6239], ["Se", "4c", 0.2081, 0.25, 0.313], ["Se", "4c", 0.3675, 0.25, 0.5557]], "relaxed_in": "r²SCAN+rVV10", "starting_structure": "a calculated one from the Open Quantum Materials Database"}, "values": {"stable_charges": null, "transition_levels": null, "formation_energy_with_fermi_level_at_valence_band_top_eV": null, "formation_energy_with_fermi_level_in_mid_gap_eV": null}, "ground_state": {"method": "r²SCAN+rVV10", "program": "our DFT code", "energy_above_hull_meV_per_atom": 34, "magnetic_order": "none"}, "notes_on_the_results": {"notes": ["Charges from +1 to −1 were calculated, in a supercell of 60 atoms whose images lie 11.1 Å apart. There, at one mean-value k-point, away from Γ, VASP relaxed eight defect structures with PBEsol, and then, with r²SCAN+rVV10, the best at each charge that the defect held. A relaxation stops, often at its first step in the second functional, once it is predicted to gain under 4 meV more in the first or 8 meV in the second, and that gain is counted. One that runs out of steps may have up to 50 meV left. The size correction (after Kumagai and Oba) uses a static permittivity of 10 to over 200 by axis. Of two sites it is on the one that is lowest at a charge of −1, by 0.23 eV in PBEsol. Its other charges were started only there, and on another site its levels may differ.", "The band edges are HSE06's, by our DFT code, 1.3 eV apart. Aligned by the mean electrostatic potential, HSE06's valence-band top lies 0.16 eV below r²SCAN+rVV10's, and its conduction-band bottom 0.23 eV above r²SCAN+rVV10's, whose gap is 0.89 eV with the supercell's settings. Unless it is said below, a deep level stays put while those edges move, so its depth changes by that edge's shift.", "The defect's levels aren't settled, since at a charge of +1 the whole cell rearranged. Started from the same rearrangement, the perfect supercell falls by 0.20 eV in PBEsol, so at the search's rough settings the crystal itself isn't stable.", "The study goes on without counting those runs of the defect, so none of the numbers below is settled. As the Fermi level rises through the gap, the defect's charge goes from +1 to −1. (+1/−1) lies 0.18 eV above the valence-band top and 1.10 eV below the conduction-band bottom. It takes more than one electron at once, but there the charge 0 lies 0.00 eV higher, so near that a negative U isn't shown.", "At a charge of −1, it has 6 Se at 2.77 to 3.30 Å, where As had 5 Se at 2.43 to 3.23 Å, and lies 0.4 Å off the site. At a charge of +1, it has 5 Se at 2.76 to 3.07 Å, where As had 4 Se at 2.43 to 3.23 Å, and lies 0.7 Å off the site.", "Formation energy, not settled: 0.45 eV with the Fermi level in mid-gap (0.73 eV at the valence-band top and −0.19 eV at the conduction-band bottom), under the conditions of growth that favour the defect most, with chemical potentials, counted from the elements at 0 K, of −1.17 eV for Sn and −0.13 eV for As, in equilibrium with solid As₄Se₄ from the Materials Project and solid SnSe₂ from the Materials Project. Where the energy is below zero, the defect would form until it had moved the Fermi level.", "At a charge of 0 the defect can capture an electron from the conduction-band bottom, which frees 1.10 eV. Its luminescence isn't settled, since its levels aren't, so these numbers are only for information. The atoms then move, by 2.3 amu^½ Å in mass-weighted distance, and give 0.22 eV to phonons, so the emission peaks at 0.88 eV. Of that relaxation, 0.12 eV is the correction for the cell's size, mostly for the ions' polarisation beyond it. The motion and its forces are only those within the cell. By the forces that set off that motion, the phonons' mean energy is 20 meV, and so the Huang–Rhys factor is 11. That makes the band 0.16 eV wide at half its height in the cold, and 0.26 eV at 300 K. The two states' parabolas cross 0.90 eV up, which is the classical barrier to capture without light. Any error in HSE06's gap passes into these energies. This capture is at the level (0/−1), 0.17 eV above the valence-band top and 1.10 eV below the conduction-band bottom. That isn't among the levels above, since the state at a charge of 0 misses being stable by 0.00 eV where it comes nearest. In that state, with one unpaired electron and 33% of the atoms' spin on one Sn and one Se, it has 6 Se at 2.70 to 3.25 Å, where As had 5 Se at 2.43 to 3.23 Å, and lies 0.3 Å off the site.", "At a charge of +1 at least one starting structure didn't settle, or rearranged the whole cell, and is left out.", "These further numbers aren't settled. Another state at a charge of +1 isn't counted, since the whole cell rearranged. If it is counted, then by r²SCAN+rVV10's own states, at +1, 0 and −1, (+1/−1) lies 0.32 eV above the valence-band top. A rearranged cell's energy may include the 0.20 eV that the perfect supercell gains too.", "The remaining notes are on the crystal's structure and ground state.", "The crystal lies 34 meV per atom above another structure of this formula, a measured one (COD 9011471) in space group P2_1/c, whose strongest bonds, judged by their lengths, form layers.", "At its size, the gap in r²SCAN+rVV10 is typically 20 to 40% too narrow, by our tests, and can be under half the real one."]}, "run_times": {"this_property": ["Our DFT code, r²SCAN single point, 2 runs (20 atoms): 15 s (16 k-points) and 38 s (90 k-points) on 4 vCPUs (AMD EPYC).", "Our DFT code, r²SCAN single point with band energies, 3 runs (20 atoms, 48 k-points): from 15 s (bands at 15 k-points) to 61 s (bands at 89 k-points) on 16 vCPUs, summing to 93 s.", "Our DFT code, r²SCAN single point with band energies (20 atoms, 48 k-points, bands at 4 k-points): 29 s on 4 vCPUs (AMD EPYC).", "Our DFT code, HSE06 single point with band energies (20 atoms, 32 k-points, bands at 4 k-points): 4.0 min on 32 vCPUs (AMD EPYC).", "Our DFT code, r²SCAN DFPT Γ-point phonons, permittivity and Born charges with their ground state (20 atoms, 48 k-points, 400-point k-mesh for the field's response in a reduced basis): 48 min on 16 vCPUs (AMD EPYC).", "Our DFT code, r²SCAN DFPT permittivity and Born charges with their ground state (20 atoms, 180 k-points, further k-points of its own for the field's response): 6.8 min on 16 vCPUs (AMD EPYC).", "Our DFT code, r²SCAN DFPT Γ-point phonons with their ground state (20 atoms, 180 k-points): 4.2 min on 16 vCPUs (AMD EPYC).", "pydefect, finite-size charge corrections, 10 runs: 2 to 3 s each on 4 vCPUs (Intel Xeon), summing to 23 s.", "Its runs, timed or not, include those on the perfect crystal, and any on an element, but not those behind its hull of competing phases."]}}